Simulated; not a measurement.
{"formula": "BaCu2Al2", "space_group": "I4/mmm", "property": "Bader charges", "method": {"name": "r²SCAN, with Bader's analysis of the density", "program": "our DFT code", "known_error": "In our tests on over 100 crystals, our DFT code's and VASP's mean charges of an element differed by 0.01 e in the median, and by about 0.3 e at most, in perchlorates, where our DFT code's match a calculation with all the electrons."}, "notes": ["A Bader charge is not an oxidation state: in a salt it's usually smaller, and in an alloy it also counts how the atoms share the space.", "Our own script averages the atoms' charges, and gives any maximum of the density on a bond between two like atoms of a non-metal or metalloid to those atoms.", "Electrons between the atoms, as in an electride, count as an atom's unless the density has a maximum there."], "values": {"mean_charges_e": {"Ba": 1.23, "Cu": -1.75, "Al": 1.14}, "mean_basin_volumes_Å3": {"Ba": 27.3, "Cu": 27.6, "Al": 12.7}}, "structure": {"cell": {"a": 4.244, "c": 11.997}, "sites": [["Ba", "2a", 0, 0, 0], ["Cu", "4e", 0, 0, 0.3564], ["Al", "4d", 0, 0.5, 0.25]], "relaxed_in": "r²SCAN", "starting_structure": "a calculated one from the Alexandria database"}, "ground_state": {"method": "r²SCAN", "program": "our DFT code", "energy_above_hull_meV_per_atom": 111, "magnetic_order": "none"}, "run_times": {"this_property": ["Our DFT code, r²SCAN single point with Bader charges (5 atoms, 864 k-points): 18 s on 4 vCPUs (Intel Xeon)."]}}